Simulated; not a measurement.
{"formula": "Ca2SnO2S2", "space_group": "C2/m", "property": "Seebeck coefficient against doping and temperature", "of": {"carriers": "holes"}, "method": {"name": "Boltzmann equation at a constant relaxation time, on r²SCAN's bands with spin–orbit coupling", "program": "The DFT code and BoltzTraP2 26.3.1", "known_error": "In our only tests with gaps over 1 eV in r²SCAN, on three oxides and TiCoSb, whose gaps reach 2.2 eV, it fell short of all 14 measured coefficients, typically by a third."}, "notes": ["BoltzTraP2 interpolated the bands from 404 k-points that symmetry leaves distinct, and misses further points near the edges by about 1 meV.", "Each mass is that of one parabolic band with as many holes and the same conductivity or Seebeck coefficient.", "While one sign of carrier conducts, the coefficient depends on how the relaxation time changes with energy, and not on its length. The second set of values has scattering in proportion to the density of states, which in doped crystals missed measurements by more, nearly always falling short, and sometimes had the wrong sign.", "Doping only moves the Fermi level in the static crystal's bands, which is crude at 10²¹ per cm³. Phonon drag and polarons are left out, and whether the crystal can be so doped or so heated isn't calculated.", "The remaining notes are on the crystal's structure and ground state.", "The gap in r²SCAN is typically 20 to 30% too narrow, by our tests."], "caution": "Some of these results are doubtful; see the notes after them.", "values": {"net_doping_per_cm3": [1e+18, 1e+19, 1e+20, 1e+21], "seebeck_coefficient_microvolt_per_K": {"300 K": [652, 454, 257, 95], "600 K": [747, 549, 353, 173], "900 K": [804, 605, 408, 218]}, "seebeck_coefficient_with_scattering_by_density_of_states_microvolt_per_K": {"300 K": [622, 424, 228, 34], "600 K": [687, 488, 290, 99], "900 K": [739, 540, 342, 152]}, "seebeck_coefficient_by_axis_microvolt_per_K": {"best conducting": {"300 K": [652, 453, 256, 91], "600 K": [738, 540, 343, 160], "900 K": [786, 588, 390, 198]}, "second": {"300 K": [651, 452, 256, 96], "600 K": [761, 563, 367, 194], "900 K": [833, 635, 438, 251]}, "third": {"300 K": [689, 492, 301, 169], "600 K": [833, 635, 437, 245], "900 K": [870, 672, 474, 275]}}, "conductivity_over_relaxation_time_1e18_per_ohm_m_s": {"300 K": [0.018, 0.18, 1.8, 15], "600 K": [0.015, 0.14, 1.4, 13], "900 K": [0.012, 0.12, 1.2, 11]}, "conductivity_over_relaxation_time_by_axis_1e18_per_ohm_m_s": {"best conducting": {"300 K": [0.04, 0.4, 3.9, 34], "600 K": [0.031, 0.31, 3.1, 27], "900 K": [0.024, 0.24, 2.3, 21]}, "second": {"300 K": [0.012, 0.12, 1.2, 10], "600 K": [0.01, 0.1, 1.0, 9.4], "900 K": [0.0092, 0.092, 0.92, 8.8]}, "third": {"300 K": [0.0012, 0.012, 0.12, 1.6], "600 K": [0.0018, 0.018, 0.18, 2.0], "900 K": [0.0021, 0.021, 0.21, 2.1]}}, "fermi_level_below_the_valence_band_top_eV": {"300 K": [-0.14, -0.08, -0.01, 0.09], "600 K": [-0.33, -0.21, -0.09, 0.05], "900 K": [-0.55, -0.37, -0.19, 0.0]}, "conductivity_mass_in_electron_masses": {"300 K": [1.6, 1.6, 1.6, 1.8], "600 K": [1.9, 1.9, 2.0, 2.2], "900 K": [2.4, 2.4, 2.4, 2.6]}, "seebeck_mass_in_electron_masses": {"300 K": [3.4, 3.4, 3.3, 3.4], "600 K": [3.6, 3.6, 3.6, 3.8], "900 K": [3.7, 3.7, 3.7, 3.7]}, "highest_power_factor_over_relaxation_time_1e10_W_per_m_K2_s": {"300 K": 14, "600 K": 38, "900 K": 51}, "doping_at_that_power_factor_per_cm3": {"300 K": 3e+20, "600 K": 1e+21, "900 K": 1e+21}, "seebeck_coefficient_at_that_power_factor_microvolt_per_K": {"300 K": 161, "600 K": 173, "900 K": 218}, "gap_of_these_bands_eV": 2.76}, "structure": {"cell": {"a": 11.977, "b": 3.708, "c": 6.76, "beta": 122.36}, "sites": [["Ca", "4i", 0.1956, 0, 0.7405], ["Sn", "2a", 0, 0, 0], ["O", "4i", 0.1849, 0, 0.0724], ["S", "4i", 0.436, 0, 0.6849]], "relaxed_in": "r²SCAN", "starting_structure": "a calculated one from the Alexandria database"}, "ground_state": {"method": "r²SCAN", "program": "dft", "energy_above_hull_meV_per_atom": 64, "magnetic_order": "none"}, "notes_on_the_results": {"notes": ["The bands have a gap of 2.76 eV, against a gap of 2.76 eV without spin–orbit coupling.", "Within 0.3 eV of their top, the valence bands have maxima at the zone-boundary point k = (0.5, 0.5, 0) (one valley), at a point near k = (0.69, 0.03, −0.56) (2 valleys, 0.12 eV lower), at the zone-boundary point k = (1, 0, 0) (one valley, 0.17 eV lower) and at a point near k = (0.56, 0, 0.22) (2 valleys, 0.25 eV lower). Here k is in the reciprocal axes of the conventional cell. Valleys with a barrier of under 15 meV between them count as one.", "The values without an axis are for grains of all orientations side by side. In so low a symmetry the axes are the conductivity's principal ones, which are found anew at each doping and temperature. It can conduct under 5% as well along the third as it does at best, so the coefficient there is of little use.", "The highest power factor is sought among the dopings of 10¹⁷ to 10²¹ per cm³ that give the coefficient the carriers' own sign, and leave the Fermi level within 0.5 eV of the gap. At 600 and 900 K it is still rising at one of those limits."]}, "run_times": {"this_property": ["r²SCAN+SOC single point with band energies, 3 runs (7 atoms, 72 k-points): from 12 s (bands at 58 k-points) to 33 s (bands at 282 k-points) on 16 vCPUs (Intel Xeon), summing to 63 s.", "BoltzTraP2, band interpolation and Boltzmann transport (7 atoms, 6 bands, 404 irreducible k-points): 8 s on 4 vCPUs (AMD EPYC).", "BoltzTraP2, band interpolation and search for valleys (7 atoms, 6 bands, 404 irreducible k-points): 6 s on 4 vCPUs (AMD EPYC).", "Together these used 18 vCPU-minutes."]}}